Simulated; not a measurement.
{"formula": "Gd0.25Er0.75VO4", "space_group": "I4_1/amd", "property": "random alloy", "of": {"alloy": "Gd1-xErxVO4", "x": 0.75}, "method": {"name": "r²SCAN on a special quasirandom cell of 96 atoms, at 0 K and without the entropy of mixing; the gap is HSE06's without spin–orbit coupling, from that cell's highest filled level to its lowest empty one", "program": "Our DFT code, and icet 4.0 for the arrangement"}, "notes": ["The gap is that of one small arrangement, whose outermost levels may lie on a few atoms, so it can differ in a larger cell.", "Real 4f levels can lie within the gap, and absorb light below it.", "In our tests two codes' mixing energies differed by up to 1.3 meV per atom, which here would be 0.04 eV in the interaction parameter.", "Holding 4f in the core leaves false steps in volume: in our tests on insulators it was about 2% too large with Pr or Nd and 1 to 2% too small with Dy to Tm, against about 0.5% too large with La, Y or Lu. So the end members' difference in size, and the mixing energy that comes from it, can be far off where that difference is small.", "All these orders and moments are of the electrons outside the 4f shells of Er, which are held in the core. Real 4f moments add to or oppose them, and can outweigh them.", "r²SCAN can choose the wrong magnetic order for an end member, or give one to a crystal that really has none.", "The cell holds only 4 Gd atoms, so it is a rough stand-in for a random alloy.", "The distances are means over each shared site's 8 nearest atoms.", "Er is calculated as trivalent, with its 4f electrons held in the core, so their moment and levels are left out. Its PAW file is pslibrary's, regenerated with an added f projector that was set by agreement with VASP.", "Holding 4f in the core leaves false steps in formation energy from one lanthanide to the next. In our tests against measurement, and relative to La₂O₃, the sesquioxides in plain r²SCAN are bound too weakly by 0.4 eV for each Pr, 0.25 for Nd and 0.1 for Sm, and too strongly by up to 0.1 for Tb to Er and 0.2 for Tm. Gd's and Lu's, with 4f in the valence, are 0.15 and 0.2 too weak on that scale. The steps are smaller in alloys. A frozen 4f shell overstates the lanthanides' contraction. In our r²SCAN tests against measured cells, insulators' volumes were typically 2% too large with Pr or Nd and 1 to 2% too small with Dy to Tm, against 0.5% too large with Y, La or Lu."], "caution": "Some of these results are doubtful; see the notes after them.", "structure": {"origin_choice": 2, "cell": {"a": 7.098, "c": 6.26}, "sites": [[{"Gd": 0.25, "Er": 0.75}, "4a", 0, 0.75, 0.125], ["V", "4b", 0, 0.25, 0.375], ["O", "16h", 0, 0.0654, 0.2005]], "relaxed_in": "r²SCAN", "starting_structure": "one between the relaxed GdVO4 and ErVO4, both begun in the structure of GdVO4, which is a measured one from the Crystallography Open Database"}, "values": {"band_gap_eV": 4.48, "mixing_energy_meV_per_atom": 1.4, "interaction_parameter_eV_per_shared_site": 0.046, "formation_energy_eV_per_atom": -3.303, "net_spin_moment_without_the_4f_moments_of_Er_μB_per_atom": 0.0, "mean_sizes_of_spin_moments_in_atomic_spheres_without_the_4f_moments_of_Er_μB": {"Gd": 6.87}, "density_g_per_cm3": 5.89, "volume_Å3_per_atom": 13.14, "volume_above_vegards_law_percent": 0.0, "mean_nearest_neighbour_distances_Å": {"Gd–O": 2.39, "Er–O": 2.34}}, "ground_state": {"method": "r²SCAN", "program": "our DFT code", "energy_above_hull_meV_per_atom": 1}, "notes_on_the_results": {"notes": ["The cell's spins were started in the antiferromagnetic order that was found for GdVO4. No other start was tried, so a lower state may exist, and a real alloy's spins may be disordered. The mixing energy is taken from each end member's own lowest state, which for ErVO4 has no moments.", "The structure is the supercell's average, in GdVO4's symmetry, and the atoms lie up to 0.06 Å from its sites. A learned potential took the relaxation's first steps, and DFT finished it.", "The formation energy is relative to hcp Er (taken without spin, though weak 5d moments would lower that metal by about 20 meV per atom in r²SCAN with 4f frozen), ferromagnetic hcp Gd, bcc V and O₂ molecules.", "Another structure of this formula, one built by analogy with a form of Er₃YV₄O₁₆, in space group C222, is level with the crystal, and has nearly the same volume."], "on_the_method": {"known_error": "In our tests on 35 oxides of early transition metals to which it gave over 4 eV, HSE06's gap was always wider than the measured one, mostly an edge of absorption, by 1.0 eV on average."}}, "run_times": {"this_property": ["Our DFT code, r²SCAN single point, 10 runs (spin-polarised): from 5 s (12 atoms, 4×4×4 k-mesh) to 24 s (12 atoms, 6×6×6 k-mesh) on 4 vCPUs, summing to 2.2 min.", "Our DFT code, r²SCAN relaxation, 2 runs (12 atoms, spin-polarised, 6 steps): 19 s (4×4×4 k-mesh) and 19 s (32 k-points) on 4 vCPUs (Intel Xeon).", "Our DFT code, r²SCAN single point with band energies (12 atoms, 6×6×6 k-mesh, bands at 60 k-points, spin-polarised): 14 s on 16 vCPUs (AMD EPYC).", "Our DFT code, r²SCAN single point with band energies (12 atoms, 6×6×6 k-mesh, bands at 4 k-points, spin-polarised): 25 s on 4 vCPUs (Intel Xeon 6975P-C).", "The learned potential PET-OMat, first guess at the structure, which DFT may not use (12 atoms): 12 s on 4 vCPUs (AMD EPYC).", "Our DFT code, r²SCAN single point, 2 runs (12 atoms): 10 s (256 k-points) and 11 s (4×4×4 k-mesh, spin-polarised) on 4 vCPUs.", "Our DFT code, r²SCAN single point (96 atoms, 36 k-points, spin-polarised): 4.2 min on 16 vCPUs (AMD EPYC).", "Our DFT code, r²SCAN relaxation (12 atoms, 4×4×4 k-mesh, 6 steps): 11 s on 4 vCPUs (AMD EPYC).", "Our DFT code, r²SCAN relaxation (96 atoms, 8 k-points, spin-polarised, 6 steps): 1.9 min on 16 vCPUs (AMD EPYC).", "Our DFT code, r²SCAN single point with band energies, 3 runs (12 atoms, 4×4×4 k-mesh): from 8 s (bands at 9 k-points) to 9 s (bands at 60 k-points) on 4 vCPUs (AMD EPYC), summing to 25 s.", "Our DFT code, r²SCAN single point with band energies, 3 runs (96 atoms, 36 k-points, spin-polarised): from 5.0 min (bands at 17 k-points) to 6.4 min (bands at 36 k-points) on 16 vCPUs (AMD EPYC), summing to 18 min.", "The learned potential PET-OMat, relaxations of the shaken end members, with the choice of their supercell (96 atoms): 75 s on 4 vCPUs (AMD EPYC).", "icet and the learned potential PET-OMat, search for a special quasirandom structure, and its relaxation to start DFT from (96 atoms): 36 s on 4 vCPUs (AMD EPYC).", "Our DFT code, HSE06 single point with band energies (96 atoms, 8 k-points, bands at 1 k-point, spin-polarised): 94 min on 32 vCPUs (AMD EPYC).", "Together these used 57 vCPU-hours.", "Its runs, timed or not, include those on its pure end members."]}}